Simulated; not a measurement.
{"formula": "Na2Li(NH2)3", "space_group": "P4_2/m", "property": "electronic permittivity and Born charges", "method": {"name": "HSE06 perturbation theory, with the ions held, on the structure from r²SCAN", "program": "dft", "known_error": "In our tests of HSE06 on 19 crystals without moments, the electronic permittivity was typically 2% from the measured one, and at worst 35% too low, but no tested crystal was molecular or hydrogen-bonded."}, "notes": ["The indices and the reflectance, at normal incidence, hold well below the gap and above the vibrations, and the polarisability is by Clausius and Mossotti's relation. A single permittivity is a mean over directions, and the single index and the reflectance follow from the mean electronic permittivity. The principal indices are listed lowest first, and the birefringence is their spread.", "Tensors have x along a and y in the plane of a and b, and a Born tensor is that of the atom at its site's listed position, with a row for each direction of the field. An element's sites are numbered in the structure's order.", "The structure's stability wasn't tested in HSE06.", "The remaining notes are on the crystal's structure and ground state.", "The gap in r²SCAN is typically 20 to 30% too narrow, by our tests."], "structure": {"cell": {"a": 6.2, "c": 10.866}, "sites": [["Na", "2a", 0, 0, 0], ["Na", "2f", 0.5, 0.5, 0.25], ["Na", "4i", 0, 0.5, 0.1425], ["Li", "4j", 0.3578, 0.3473, 0], ["N", "4j", 0.2742, 0.6607, 0], ["N", "8k", 0.2015, 0.7236, 0.3389], ["H", "8k", 0.0557, 0.6554, 0.3586], ["H", "8k", 0.1652, 0.1627, 0.2266], ["H", "8k", 0.2432, 0.3082, 0.4263]], "relaxed_in": "r²SCAN", "starting_structure": "a calculated one from the Materials Project"}, "values": {"electronic_permittivity": 2.59, "refractive_index": 1.61, "principal_refractive_indices": [1.599, 1.616, 1.616], "birefringence": 0.018, "reflectance_below_the_gap": 0.055, "electronic_polarisability_Å3_per_formula_unit": 8.65, "electronic_permittivity_tensor": [[2.61, 0, 0], [0, 2.61, 0], [0, 0, 2.56]], "born_charges_e": [{"site": "Na1", "mean": 1.03, "tensor": [[1.07, 0.02, 0], [0, 0.99, 0], [0, 0, 1.05]]}, {"site": "Na2", "mean": 1.06, "tensor": [[1.04, -0.01, 0], [0.01, 1.04, 0], [0, 0, 1.1]]}, {"site": "Na3", "mean": 1.06, "tensor": [[1.06, -0.05, 0], [-0.03, 1.08, 0], [0, 0, 1.04]]}, {"site": "Li", "mean": 0.93, "tensor": [[0.88, 0.01, 0], [-0.01, 0.94, 0], [0, 0, 0.97]]}, {"site": "N1", "mean": -1.25, "tensor": [[-1.57, 0.2, 0], [0.23, -1.11, 0], [0, 0, -1.07]]}, {"site": "N2", "mean": -1.24, "tensor": [[-1.03, -0.01, 0.04], [0.01, -1.33, -0.17], [0.05, -0.18, -1.35]]}, {"site": "H1", "mean": 0.1, "tensor": [[-0.15, -0.11, 0.02], [-0.15, 0.23, 0.09], [0.05, 0.07, 0.21]]}, {"site": "H2", "mean": 0.12, "tensor": [[0.12, -0.12, 0.18], [-0.1, 0.16, 0.12], [0.18, 0.15, 0.07]]}, {"site": "H3", "mean": 0.13, "tensor": [[0.04, 0.11, -0.14], [0.09, 0.29, 0.04], [-0.17, 0.1, 0.06]]}]}, "ground_state": {"method": "r²SCAN", "program": "dft", "energy_above_hull_meV_per_atom": 0, "magnetic_order": "none"}, "run_times": {"this_property": ["HSE06 single point (48 atoms, 8 k-points): 12 s on 16 vCPUs (AMD EPYC).", "HSE06 DFPT permittivity and Born charges with their ground state (48 atoms, 8 k-points, further k-points of its own for the field's response): 76 s on 16 vCPUs (AMD EPYC).", "Together these used 23 vCPU-minutes."]}}